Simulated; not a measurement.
{"formula": "Sr2PdNpO6", "space_group": "C2/m", "property": "magnetic ground state among collinear orders", "method": {"name": "r²SCAN", "program": "dft", "known_error": "On compounds of Ce, Yb and the actinides in our tests, it told rightly whether a magnet has a net moment or is an antiferromagnet in 29 of 41, and gave moments to 30 of 43 that have no magnetic order."}, "notes": ["The moments are spins alone, and a site's is that within a sphere whose radius is about 0.4 of its atom's shortest bond.", "A label such as O1 counts that element's sites, in the structure's order.", "The values with spin–orbit coupling rest on a further run, with no atom moved and the spins started along c. All the others leave it out. A small change in an actinide's spin doesn't show that the coupling matters little.", "A partly filled 5f shell has several states in r²SCAN, and a calculation can end in one that is up to 0.1 eV per atom above the lowest, with another gap and another ranking of the magnetic orders.", "The moments on neptunium are the spins alone, without the orbital moment, which opposes the spin and is usually as large or larger. The real moments on neptunium, and their order, may be quite different, or they may vanish.", "r²SCAN puts the filled 5f levels of neptunium too high and the empty ones too low, so the real gap may be much wider than r²SCAN's, as it was by 1.5 to 2 eV in our tests of three dioxides."], "caution": "Some of these results are doubtful; see the notes after them.", "structure": {"cell": {"a": 11.033, "b": 5.623, "c": 5.326, "beta": 114.88}, "sites": [["Sr", "4i", 0.238, 0, 0.7094], ["Pd", "2a", 0, 0, 0], ["Np", "2d", 0, 0.5, 0.5], ["O", "4i", 0.317, 0, 0.2114], ["O", "8j", 0.0732, 0.2423, 0.3062]], "relaxed_in": "r²SCAN", "starting_structure": "a calculated one from the Alexandria database"}, "values": {"magnetic_order": "antiferromagnetic", "kind_of_order_is_decided_in_this_method": true, "net_moment_μB_per_formula_unit": 0.0, "site_moments_μB": {"Np": [0.97, -0.97], "O1": [0.04, -0.04], "O2": [0.04, -0.04]}, "with_spin_orbit": {"sizes_of_spin_moments_μB": {"Np": 0.9}}, "without_it_on_the_same_k_points": {"sizes_of_spin_moments_μB": {"Np": 0.97}}, "list_of_orders": [{"order": "the ground state's order (spins opposed in all of the Np–Np pairs at 5.33 Å, all at 5.62 Å and half at 6.19 Å)", "energy_meV_per_magnetic_atom": -0.5}, {"order": "spins opposed in none of the Np–Np pairs at 5.33 Å, none at 5.62 Å and all at 6.19 Å", "energy_meV_per_magnetic_atom": -0.2}, {"order": "parallel spins", "energy_meV_per_magnetic_atom": 0}, {"order": "spins opposed in all of the Np–Np pairs at 5.33 Å, none at 5.62 Å and all at 6.19 Å", "energy_meV_per_magnetic_atom": 0.5}]}, "ground_state": {"method": "r²SCAN", "program": "dft", "energy_above_hull_meV_per_atom": 57}, "notes_on_the_results": {"notes": ["By their coarse meshes of k-points, the list's energies can be several meV off.", "Spins are opposed in all of the Np–Np pairs at 5.33 Å and in all at 5.62 Å. The spins form alternating (1 1 −1) layers, 3.9 Å apart.", "This is the lowest state found from seven collinear starts. The list's distances and energies, per Np, are from rougher runs with fewer k-points, on the structure relaxed from parallel spins. With the full k-points, and relaxed only where that promised a gain, this state lies 0.6 meV per Np below parallel spins. Relaxing this order promised next to no gain, so its structure is the one to which the parallel start relaxed. The list leaves out further states, from +0.8 up."]}}